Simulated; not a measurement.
{"formula": "HgIn4P4S", "space_group": "R3m", "property": "a calculation that gave no result", "of": {"calculation": "a switching path"}, "method": {"name": "a switching path, for the crystal as relaxed in r²SCAN+rVV10", "program": "The DFT code for the ground state"}, "notes": ["The remaining notes are on the crystal's structure and ground state.", "Without spin–orbit coupling, a narrow gap in r²SCAN+rVV10 of a compound of Sb, Te, Hg or Tl can be too wide as well as too narrow."], "structure": {"cell": {"a": 4.158, "c": 51.099}, "sites": [["Hg", "3a", 0, 0, 0], ["In", "3a", 0, 0, 0.1974], ["In", "3a", 0, 0, 0.3976], ["In", "3a", 0, 0, 0.5969], ["In", "3a", 0, 0, 0.7975], ["P", "3a", 0, 0, 0.0481], ["P", "3a", 0, 0, 0.2474], ["P", "3a", 0, 0, 0.4477], ["P", "3a", 0, 0, 0.8475], ["S", "3a", 0, 0, 0.6455]], "relaxed_in": "r²SCAN+rVV10", "starting_structure": "a calculated one, made by putting other elements into a structure from the Materials Project or the Crystallography Open Database and relaxing it with the learned potential PET-OMat"}, "ground_state": {"method": "r²SCAN+rVV10", "program": "dft", "energy_above_hull_meV_per_atom": 26, "magnetic_order": "none"}, "notes_on_the_results": {"notes": ["The polarisation would be the change from a reference, a non-polar structure halfway to the reversed crystal, and each one that DFT was given couldn't be relaxed, or changed too far as it relaxed. The search found only far references, which take a large shear, or a shift of over 1.2 Å for some atom or 0.56 Å as a root mean square. A real crystal may well not switch by so long a route."]}, "run_times": {"this_calculation": ["r²SCAN+rVV10 relaxation, 2 runs (10 atoms): 20 s (96 k-points, 14 steps) and 22 s (192 k-points, 8 steps) on 16 vCPUs (AMD EPYC).", "r²SCAN+rVV10 single point (10 atoms, 405 k-points): 9 s on 16 vCPUs (AMD EPYC).", "Together these used 14 vCPU-minutes."]}}